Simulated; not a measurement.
{"formula": "Ca8PdAu2", "space_group": "C2/m", "property": "Bader charges", "method": {"name": "r²SCAN, with Bader's analysis of the density", "program": "our DFT code", "known_error": "In our tests on over 100 crystals, our DFT code's and VASP's mean charges of an element differed by 0.01 e in the median, and by about 0.3 e at most, in perchlorates, where our DFT code's match a calculation with all the electrons."}, "notes": ["Sites are numbered by element in the order of the structure's list, and are given only where an element's atoms differ by 0.05 e or more.", "A Bader charge is not an oxidation state: in a salt it's usually smaller, and in an alloy it also counts how the atoms share the space.", "Our own script averages the atoms' charges, and gives any maximum of the density on a bond between two like atoms of a non-metal or metalloid to those atoms.", "Electrons between the atoms, as in an electride, count as an atom's unless the density has a maximum there.", "The values leave out spin–orbit coupling."], "values": {"mean_charges_e": {"Ca": 1.15, "Pd": -3.16, "Au": -3.02}, "charges_of_unlike_sites_e": {"Ca1": 1.02, "Ca2": 1.24, "Ca3": 1.17, "Ca4": 1.18}, "mean_basin_volumes_Å3": {"Ca": 19.3, "Pd": 62.1, "Au": 57.9}}, "structure": {"cell": {"a": 19.086, "b": 4.953, "c": 7.304, "beta": 105.58}, "sites": [["Ca", "4i", 0.0923, 0, 0.4419], ["Ca", "4i", 0.1666, 0, 0.9691], ["Ca", "4i", 0.2889, 0, 0.6768], ["Ca", "4i", 0.4649, 0, 0.1946], ["Pd", "2a", 0, 0, 0], ["Au", "4i", 0.314, 0, 0.2866]], "relaxed_in": "r²SCAN", "starting_structure": "a calculated one from the Alexandria database"}, "ground_state": {"method": "r²SCAN", "program": "our DFT code", "energy_above_hull_meV_per_atom": 72, "magnetic_order": "none"}, "run_times": {"this_property": ["Our DFT code, r²SCAN single point with Bader charges (11 atoms, 280 k-points): 30 s on 16 vCPUs (Intel Xeon)."]}}